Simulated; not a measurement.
{"molecule": "Mo(NtBu)2H2", "what": "How bis(tert-butylimido)dihydridomolybdenum ionises, takes up an electron and breaks into ions, in the gas", "formula": "C8H20MoN2", "ligands": {"NtBu": "tert-butylimido"}, "about": "Each species is calculated as one molecule in vacuum, in its lowest form found. Molecules are chosen to fill series, and some have never been made.", "series": ["The ions of Mo(NtBu)2X2, in the gas", "The ions of Mo(NtBu)ₙH2, in the gas", "The ions of Mo(NtBu)2Hₙ, in the gas", "Ions by the loss of NtBu from Mo(NtBu)2X2, in the gas", "Ions by the loss of NtBu from Mo(NtBu)2Hₙ, in the gas", "Ions by the loss of X from Mo(NtBu)2X2, in the gas", "Ions by the loss of H from Mo(NtBu)ₙH2, in the gas"], "method": {"program": "PySCF 2.15.1, with density fitting. Our own code converges most of its orbitals, by direct minimisation, moves the atoms, and does some of its sums in a faster order.", "structures": "Relaxed in ωB97X-D3(BJ) and def2-TZVP (def2-SVP on C and H past 12 atoms), with core potentials beyond Kr, and with diffuse s and p functions for an anion. Differences of its forces gave the harmonic vibrations. Hirshfeld's charges and spins rest on spherical, spin-restricted Hartree–Fock atoms in their ground configurations, with fractional fillings.", "search": "A neutral's shapes, conformers and spins were searched with the learned potential OrbMol-v2, and then with DFT. Each ion was relaxed in its likely spins, first in def2-SVP, from the neutral's structure, from forms that the potential proposed and, with up to 8 atoms, from stretched and bent ones. It's the lowest form that any start reached, even if its bonds changed. Other isomers weren't searched for, and may lie lower.", "energies": "Differences of single points on those structures, with all electrons and scalar relativity (X2C), in x2c-TZVPPall with diffuse s, p and d functions (on H, x2c-TZVPall with a diffuse s). Each electronic state is the lowest found in ωB97X-D3(BJ), and the other methods start from it. Open shells are unrestricted, and so is a singlet where that was found to lower it. The main method is ωB97M-V, whose VV10 term is added after convergence, and B2GP-PLYP is a double hybrid. Each species has the spin that is lowest in ωB97M-V, unless all three other functionals put another lower. PBE0, and r²SCAN more so, tend to spread a hole or an extra electron too widely, which makes such ions too stable. An anion counts only if it holds its electron, in ωB97M-V and at its own structure, since the energy of one that doesn't depends on the basis.", "shared_terms": "Every method's value includes the same spin–orbit shift, from two-component X2C with Boettger's screening, in a split-valence basis, with 30% exact and 70% non-collinear Slater exchange, whose spin part is scaled where a transition metal's spin would otherwise change. In tests that scaling itself lowered a state by up to 0.14 eV (2% of an ionisation energy), and which states had it isn't recorded. The shift can also miss much of a degenerate level's lowering, which matters most in small radicals of heavy metals. Adiabatic values and thresholds are for 0 K, with the same unscaled zero-point energies. Vertical ones have none. An affinity is positive where the anion lies below the neutral.", "neutrals_whose_search_was_refined_in_PBE0-D3(BJ)_in_dft": ["Mo(NtBu)2H2", "Mo(NtBu)2H"]}, "checks_against_measurements": ["On 24 measured vertical ionisation energies of transition metals' compounds (d⁰ and d¹⁰ halides and oxides, metallocenes and two carbonyls), ωB97M-V is off by a mean of 0.22 eV (2.3%), which passes the limit of 5% that was set beforehand, as do its trends. It had no case like this one, so this counts as unchecked.", "On 23 measured adiabatic ionisation energies of transition metals' compounds (small oxides, carbonyls, Cp compounds and three monofluorides), ωB97M-V is off by a mean of 0.22 eV (2.9%), which passes the limit of 5% that was set beforehand, as do its trends. It had no case like this one, so this counts as unchecked.", "On 36 measured adiabatic electron affinities of transition metals' compounds (mostly oxides and carbonyls, with only two halides), ωB97M-V is off by a mean of 0.20 eV (9.8%), which passes the limit of 12% that was set beforehand, as do its trends. It had no case like this one, so this counts as unchecked.", "On 14 measured vertical detachment energies (two thirds of them of metal halides' closed-shell anions), ωB97M-V is off by a mean of 0.13 eV (2.7%), but that is too few to judge. It gave no value for 1 more. Its mean signed error is -2.0%, and its largest is 0.22 eV. Its differences between related molecules are 17% off, and 5 of the 5 that are clearly not zero have the right sign. The other methods' mean errors are PBE0-D3(BJ) 11.1% on 14, r²SCAN-D4 15.0% on 14, B2GP-PLYP-D3(BJ) 5.4% on 14, CCSD(T) 1.2% on 14.", "On 16 measured thresholds of dissociative ionisation (of halomethanes, three hydrides and three carbonyls), ωB97M-V is off by a mean of 0.25 eV (2.1%), which passes the limit of 3% that was set beforehand, as do its trends. It had no case like this one, so this counts as unchecked.", "Vertical affinities and the other thresholds have no check of their own."], "check_of_the_search": "120 of these molecules, of up to 25 atoms, were drawn at random and calculated again from other starts, with twice the search. Of 63 main-group ones, 59 kept their ionisation energies and adiabatic affinity within 0.05 eV (about 0.5% of an ionisation energy), and in 1 a value changed by over 0.2 eV or only one search found the ion. Of 57 with a transition metal, 54 kept their ionisation energies and adiabatic affinity within 0.05 eV (about 0.5% of an ionisation energy), and in none a value changed by over 0.2 eV or only one search found the ion.", "check_in_a_second_code": "Psi4 1.11 repeated ωB97M-V's single points for 56 small molecules drawn at random, from its own first guess and with no search for the electronic state. Of 99 adiabatic ionisation energies and affinities, 88 agree within 0.02 eV (about 0.2% of an ionisation energy, or 1% of an affinity), and 9 differ by over 0.1 eV. In 8 of those Psi4's total energies are the higher, as they would be if it stopped in a higher state. The median difference is 0.3 meV. ", "doubts": ["Some of these results are doubtful; see the notes after them."], "ionisation": {"vertical_ionisation_energy": {"eV": {"ωB97M-V": 8.9, "PBE0-D3(BJ)": 8.63, "r²SCAN-D4": 8.46, "B2GP-PLYP-D3(BJ)": 9.41}, "agreement": "They agree on its sign, and span 0.95 eV (11% of ωB97M-V's).", "of_which_eV": {"spin–orbit": 0.0}}, "adiabatic_ionisation_energy": {"eV": {"ωB97M-V": 8.23, "PBE0-D3(BJ)": 8.0, "r²SCAN-D4": 7.91, "B2GP-PLYP-D3(BJ)": 8.69}, "agreement": "They agree on its sign, and span 0.78 eV (9% of ωB97M-V's).", "of_which_eV": {"zero-point": -0.06, "spin–orbit": 0.0}}, "the_ion's_relaxation_from_the_neutral's_structure_in_ωB97M-V_eV": -0.62, "the_orbital_that_is_emptied_in_ωB97M-V": {"percent_on": {"N 2p": 68, "C 2p": 13, "Mo 4d": 9}, "rms_radius_Å": 2.2, "without_that_electron_it_is_a": "doublet"}}, "attachment": {"vertical_electron_affinity": {"eV": {"ωB97M-V": 0.85, "PBE0-D3(BJ)": 0.74, "r²SCAN-D4": 0.7, "B2GP-PLYP-D3(BJ)": 0.45}, "agreement": "They agree on its sign, and span 0.40 eV (47% of ωB97M-V's).", "of_which_eV": {"spin–orbit": 0.0}}, "adiabatic_electron_affinity": {"eV": {"ωB97M-V": 1.41, "PBE0-D3(BJ)": 1.26, "r²SCAN-D4": 1.22, "B2GP-PLYP-D3(BJ)": 0.97}, "agreement": "They agree on its sign, and span 0.44 eV (31% of ωB97M-V's).", "of_which_eV": {"zero-point": 0.12, "spin–orbit": 0.0}}, "anion's_vertical_detachment_energy": {"eV": {"ωB97M-V": 1.95, "PBE0-D3(BJ)": 1.81, "r²SCAN-D4": 1.7, "B2GP-PLYP-D3(BJ)": 1.47}, "agreement": "They agree on its sign, and span 0.48 eV (25% of ωB97M-V's).", "of_which_eV": {"spin–orbit": 0.0}}, "the_ion's_relaxation_from_the_neutral's_structure_in_ωB97M-V_eV": -0.43, "the_extra_electron's_orbital_in_the_relaxed_anion_in_ωB97M-V": {"percent_on": {"Mo 4d": 73, "N 2p": 15, "H 1s": 4}, "rms_radius_Å": 1.6, "without_that_electron_it_is_a": "singlet"}}, "breaking": {"a_threshold_is": "The least energy that an electron has to bring, for two parts at rest in their lowest forms. An ion can appear later than that, since no barrier or rate of breaking is calculated, and attachment happens only at the molecule's resonances, which aren't calculated either. A negative threshold means that the step gives out energy. To break a bond into neutrals or an ion pair, an electron usually has to excite the molecule first, which can take several eV more than the energy given. Only the breaks that are listed were calculated, and another, such as one within a ligand or the loss of H2 or HX, may need less.", "breaks": [{"parts": [{"species": "Mo(NtBu)H2", "name": "(tert-butylimido)dihydridomolybdenum", "spins": {"Mo(NtBu)H2": "triplet", "Mo(NtBu)H2⁺": "doublet", "Mo(NtBu)H2⁻": "quartet"}, "in_ωB97M-V_eV": {"adiabatic ionisation energy": 6.84, "adiabatic electron affinity": 1.08}}, {"species": "NtBu", "name": "tert-butylnitrene", "spins": {"NtBu": "triplet", "NtBu⁺": "doublet", "NtBu⁻": "doublet"}, "in_ωB97M-V_eV": {"adiabatic ionisation energy, to NtBu⁺ (rearranged)": 6.0, "adiabatic electron affinity": 0.28}, "notes": ["NtBu⁺ has 1 stretched or broken C–C bond (2.60 Å) and 1 new C–N contact at a bonding distance (1.42 Å)."]}], "thresholds": [{"bond dissociation energy at 0 K": "Mo(NtBu)2H2 → Mo(NtBu)H2 + NtBu", "eV": {"ωB97M-V": 4.88, "PBE0-D3(BJ)": 4.91, "r²SCAN-D4": 5.06, "B2GP-PLYP-D3(BJ)": 5.71}, "agreement": "They agree on its sign, and span 0.83 eV (17% of ωB97M-V's).", "of_which_eV": {"zero-point": -0.23, "spin–orbit": 0.0}}, {"dissociative ionisation": "e⁻ + Mo(NtBu)2H2 → Mo(NtBu)H2⁺ + NtBu + 2 e⁻", "eV": {"ωB97M-V": 11.71, "PBE0-D3(BJ)": 11.64, "r²SCAN-D4": 11.72, "B2GP-PLYP-D3(BJ)": 12.35}, "agreement": "They agree on its sign, and span 0.71 eV (6% of ωB97M-V's).", "of_which_eV": {"zero-point": -0.15, "spin–orbit": 0.01}, "dissociation_energy_of_Mo(NtBu)2H2⁺_into_these_in_ωB97M-V_eV": 3.48}, {"dissociative ionisation": "e⁻ + Mo(NtBu)2H2 → Mo(NtBu)H2 + NtBu⁺ (rearranged) + 2 e⁻", "eV": {"ωB97M-V": 10.88, "PBE0-D3(BJ)": 10.83, "r²SCAN-D4": 10.96, "B2GP-PLYP-D3(BJ)": 11.71}, "agreement": "They agree on its sign, and span 0.88 eV (8% of ωB97M-V's).", "of_which_eV": {"zero-point": -0.23, "spin–orbit": 0.0}, "dissociation_energy_of_Mo(NtBu)2H2⁺_into_these_in_ωB97M-V_eV": 2.65}, {"dissociative attachment": "e⁻ + Mo(NtBu)2H2 → Mo(NtBu)H2⁻ + NtBu", "eV": {"ωB97M-V": 3.8, "PBE0-D3(BJ)": 3.88, "r²SCAN-D4": 3.97, "B2GP-PLYP-D3(BJ)": 4.77}, "agreement": "They agree on its sign, and span 0.97 eV (26% of ωB97M-V's).", "of_which_eV": {"zero-point": -0.29, "spin–orbit": 0.0}, "dissociation_energy_of_Mo(NtBu)2H2⁻_into_these_in_ωB97M-V_eV": 5.21}, {"dissociative attachment": "e⁻ + Mo(NtBu)2H2 → Mo(NtBu)H2 + NtBu⁻", "eV": {"ωB97M-V": 4.6, "PBE0-D3(BJ)": 4.71, "r²SCAN-D4": 4.78, "B2GP-PLYP-D3(BJ)": 5.47}, "agreement": "They agree on its sign, and span 0.87 eV (19% of ωB97M-V's).", "of_which_eV": {"zero-point": -0.31, "spin–orbit": 0.0}, "dissociation_energy_of_Mo(NtBu)2H2⁻_into_these_in_ωB97M-V_eV": 6.01}, {"ion pair": "e⁻ + Mo(NtBu)2H2 → Mo(NtBu)H2⁻ + NtBu⁺ (rearranged) + e⁻", "eV": {"ωB97M-V": 9.8, "PBE0-D3(BJ)": 9.8, "r²SCAN-D4": 9.87, "B2GP-PLYP-D3(BJ)": 10.78}, "agreement": "They agree on its sign, and span 0.98 eV (10% of ωB97M-V's).", "of_which_eV": {"zero-point": -0.29, "spin–orbit": 0.0}}]}, {"parts": [{"species": "Mo(NtBu)2H", "name": "bis(tert-butylimido)hydridomolybdenum", "spins": {"Mo(NtBu)2H": "doublet", "Mo(NtBu)2H⁺": "singlet", "Mo(NtBu)2H⁻": "triplet"}, "in_ωB97M-V_eV": {"adiabatic ionisation energy": 6.64, "adiabatic electron affinity": 1.4}}, {"species": "H", "name": "hydrogen atom", "spins": {"H": "doublet", "H⁺": "singlet", "H⁻": "singlet"}, "in_ωB97M-V_eV": {"adiabatic ionisation energy": 13.45, "adiabatic electron affinity": 0.76}}], "thresholds": [{"bond dissociation energy at 0 K": "Mo(NtBu)2H2 → Mo(NtBu)2H + H", "eV": {"ωB97M-V": 3.05, "PBE0-D3(BJ)": 2.96, "r²SCAN-D4": 3.04, "B2GP-PLYP-D3(BJ)": 3.13}, "agreement": "They agree on its sign, and span 0.17 eV (6% of ωB97M-V's).", "of_which_eV": {"zero-point": -0.22, "spin–orbit": 0.0}}, {"dissociative ionisation": "e⁻ + Mo(NtBu)2H2 → Mo(NtBu)2H⁺ + H + 2 e⁻", "eV": {"ωB97M-V": 9.68, "PBE0-D3(BJ)": 9.46, "r²SCAN-D4": 9.51, "B2GP-PLYP-D3(BJ)": 9.31}, "agreement": "They agree on its sign, and span 0.37 eV (4% of ωB97M-V's).", "of_which_eV": {"zero-point": -0.16, "spin–orbit": 0.0}, "dissociation_energy_of_Mo(NtBu)2H2⁺_into_these_in_ωB97M-V_eV": 1.45}, {"dissociative ionisation": "e⁻ + Mo(NtBu)2H2 → Mo(NtBu)2H + H⁺ + 2 e⁻", "eV": {"ωB97M-V": 16.5, "PBE0-D3(BJ)": 16.6, "r²SCAN-D4": 16.64, "B2GP-PLYP-D3(BJ)": 16.71}, "agreement": "They agree on its sign, and span 0.21 eV (1% of ωB97M-V's).", "of_which_eV": {"zero-point": -0.22, "spin–orbit": 0.0}, "dissociation_energy_of_Mo(NtBu)2H2⁺_into_these_in_ωB97M-V_eV": 8.27}, {"dissociative attachment": "e⁻ + Mo(NtBu)2H2 → Mo(NtBu)2H⁻ + H", "eV": {"ωB97M-V": 1.65, "PBE0-D3(BJ)": 1.69, "r²SCAN-D4": 1.82, "B2GP-PLYP-D3(BJ)": 2.12}, "agreement": "They agree on its sign, and span 0.47 eV (28% of ωB97M-V's).", "of_which_eV": {"zero-point": -0.33, "spin–orbit": 0.0}, "dissociation_energy_of_Mo(NtBu)2H2⁻_into_these_in_ωB97M-V_eV": 3.06}, {"dissociative attachment": "e⁻ + Mo(NtBu)2H2 → Mo(NtBu)2H + H⁻", "eV": {"ωB97M-V": 2.29, "PBE0-D3(BJ)": 2.38, "r²SCAN-D4": 2.36, "B2GP-PLYP-D3(BJ)": 2.62}, "agreement": "They agree on its sign, and span 0.33 eV (14% of ωB97M-V's).", "of_which_eV": {"zero-point": -0.22, "spin–orbit": 0.0}, "dissociation_energy_of_Mo(NtBu)2H2⁻_into_these_in_ωB97M-V_eV": 3.69}, {"ion pair": "e⁻ + Mo(NtBu)2H2 → Mo(NtBu)2H⁺ + H⁻ + e⁻", "eV": {"ωB97M-V": 8.92, "PBE0-D3(BJ)": 8.87, "r²SCAN-D4": 8.84, "B2GP-PLYP-D3(BJ)": 8.81}, "agreement": "They agree on its sign, and span 0.11 eV (1% of ωB97M-V's).", "of_which_eV": {"zero-point": -0.16, "spin–orbit": 0.0}}]}], "notes": ["In ωB97M-V the lowest dissociative ionisation here is e⁻ + Mo(NtBu)2H2 → Mo(NtBu)2H⁺ + H + 2 e⁻, at 9.68 eV. It's the lowest in the other methods too.", "In ωB97M-V the lowest dissociative attachment here is e⁻ + Mo(NtBu)2H2 → Mo(NtBu)2H⁻ + H, at 1.65 eV. It's the lowest in the other methods too."]}, "structures": [{"species": "Mo(NtBu)2H2", "spin": "singlet", "in_ωB97X-D3(BJ)": {"parts": [{"part": "Mo", "count": 1, "Hirshfeld_charge_e": 0.61}, {"part": "NtBu", "count": 2, "distances_Å": {"Mo–N": 1.712}, "Hirshfeld_charge_e": -0.16}, {"part": "H", "count": 2, "distances_Å": {"Mo–H": 1.727}, "Hirshfeld_charge_e": -0.15}], "angles_degrees": {"H–Mo–H": [126], "H–Mo–N": [104, 105], "N–Mo–N": [113]}, "zero_point_energy_eV": 7.335, "atoms_Å": "Mo 0.000 0.000 0.000; C 3.691 0.645 0.758; C 3.029 0.409 -0.606; C 3.009 1.698 -1.436; C 3.757 -0.706 -1.370; N 1.669 -0.037 -0.383; H 3.683 -0.281 1.352; H 3.150 1.419 1.323; H 4.735 0.971 0.627; H 2.476 1.535 -2.385; H 4.036 2.026 -1.661; H 2.501 2.504 -0.888; H 3.743 -1.641 -0.789; H 4.806 -0.422 -1.554; H 3.267 -0.891 -2.337; C -1.849 3.324 1.426; C -0.544 2.989 0.690; C 0.666 3.332 1.567; C -0.479 3.733 -0.651; N -0.552 1.565 0.423; H -1.907 2.772 2.376; H -1.901 4.403 1.642; H -2.718 3.047 0.811; H 0.642 2.747 2.499; H 0.662 4.403 1.824; H 1.603 3.105 1.040; H 0.438 3.467 -1.197; H -0.489 4.822 -0.486; H -1.342 3.464 -1.279; H -0.133 -0.915 1.459; H -0.793 -0.352 -1.493"}}, {"species": "Mo(NtBu)2H2⁺", "spin": "doublet", "⟨S²⟩_in_ωB97M-V": 0.82, "starts_relaxed": {"by the learned potential": 36, "by DFT": 3}, "in_ωB97X-D3(BJ)": {"parts": [{"part": "Mo", "count": 1, "Hirshfeld_charge_e": 0.8, "Hirshfeld_spin": -0.21}, {"part": "NtBu", "count": 2, "distances_Å": {"Mo–N": 1.725}, "Hirshfeld_charge_e": 0.2, "Hirshfeld_spin": 0.61}, {"part": "H", "count": 2, "distances_Å": {"Mo–H": 1.711}, "Hirshfeld_charge_e": -0.1, "Hirshfeld_spin": 0.0}], "angles_degrees": {"H–Mo–H": [131], "H–Mo–N": [105, 106], "N–Mo–N": [100]}, "zero_point_energy_eV": 7.277, "atoms_Å": "Mo 0.000 0.000 0.000; C 1.777 3.349 -0.987; C 2.365 1.932 -0.824; C 2.963 1.418 -2.140; C 3.375 1.882 0.334; N 1.263 1.079 -0.466; H 1.025 3.374 -1.789; H 1.323 3.699 -0.048; H 2.596 4.032 -1.256; H 2.215 1.437 -2.945; H 3.806 2.063 -2.430; H 3.337 0.390 -2.025; H 4.223 2.541 0.095; H 2.916 2.226 1.272; H 3.760 0.861 0.473; C 2.389 -2.287 2.132; C 1.801 -2.496 0.732; C 0.921 -3.759 0.663; C 2.892 -2.524 -0.354; N 0.944 -1.381 0.424; H 2.978 -1.359 2.176; H 3.051 -3.130 2.378; H 1.592 -2.238 2.889; H 0.115 -3.719 1.410; H 1.552 -4.633 0.884; H 0.486 -3.884 -0.339; H 3.553 -3.383 -0.167; H 2.450 -2.631 -1.356; H 3.499 -1.608 -0.321; H -0.800 -0.420 -1.453; H -0.605 0.614 1.478"}}, {"species": "Mo(NtBu)2H2⁻", "spin": "doublet", "⟨S²⟩_in_ωB97M-V": 0.76, "starts_relaxed": {"by the learned potential": 36, "by DFT": 3}, "in_ωB97X-D3(BJ)": {"parts": [{"part": "Mo", "count": 1, "Hirshfeld_charge_e": 0.37, "Hirshfeld_spin": 0.91}, {"part": "NtBu", "count": 2, "distances_Å": {"Mo–N": 1.767}, "Hirshfeld_charge_e": -0.48, "Hirshfeld_spin": 0.02}, {"part": "H", "count": 2, "distances_Å": {"Mo–H": 1.748}, "Hirshfeld_charge_e": -0.21, "Hirshfeld_spin": 0.03}], "angles_degrees": {"H–Mo–H": [92], "H–Mo–N": [109], "N–Mo–N": [124]}, "zero_point_energy_eV": 7.211, "atoms_Å": "Mo 0.000 0.000 0.000; C 3.873 0.097 -1.050; C 2.595 0.651 -1.705; C 2.622 2.189 -1.667; C 2.517 0.174 -3.167; N 1.455 0.158 -0.992; H 3.850 -1.004 -1.059; H 3.925 0.425 0.000; H 4.781 0.442 -1.577; H 1.700 2.589 -2.117; H 3.493 2.597 -2.213; H 2.662 2.536 -0.622; H 2.485 -0.927 -3.199; H 3.383 0.525 -3.756; H 1.592 0.551 -3.632; C -1.397 2.566 2.814; C -1.179 2.645 1.292; C -0.067 3.663 0.983; C -2.484 3.086 0.606; N -0.812 1.348 0.805; H -0.470 2.230 3.305; H -1.690 3.546 3.234; H -2.184 1.831 3.040; H 0.875 3.340 1.455; H -0.322 4.673 1.351; H 0.103 3.712 -0.104; H -2.335 3.130 -0.485; H -2.815 4.078 0.962; H -3.279 2.350 0.807; H 0.246 -1.283 1.161; H -1.187 -0.929 -0.886"}}], "notes_on_the_results": {"doubts": ["The double hybrid lies 0.91 eV outside the other functionals' range for e⁻ + Mo(NtBu)2H2 → Mo(NtBu)H2⁻ + NtBu⁺ (rearranged) + e⁻ (and over 0.6 eV for 5 more thresholds). Either side may be wrong, as where one determinant describes a species badly.", "In the reference determinant of B2GP-PLYP-D3(BJ), Mo(NtBu)2H2⁺ is a mixture of spins (⟨S²⟩ is 1.05, against 0.75 for a pure doublet), which makes B2GP-PLYP-D3(BJ) less sure.", "In the reference determinant of B2GP-PLYP-D3(BJ), Mo(NtBu)H2⁺ is a mixture of spins (⟨S²⟩ is 0.94, against 0.75 for a pure doublet), which makes B2GP-PLYP-D3(BJ) less sure.", "The singlet of Mo(NtBu)2H⁻ lies too close to its triplet to be sure of its spin.", "In the reference determinant of B2GP-PLYP-D3(BJ), Mo(NtBu)2H2⁺ at the neutral's structure is a mixture of spins (⟨S²⟩ is 1.07, against 0.75 for a pure doublet), which makes B2GP-PLYP-D3(BJ) less sure."]}, "run_times": ["ωB97X-D3(BJ) relaxations of a neutral species, with its vibrations, and its single points in four functionals and with spin–orbit coupling, and its ions at that structure, its Hartree–Fock orbitals and its dipole in small fields, in PySCF, 2 runs (30 to 31 atoms): 2,186 to 2,487 s each on 16 vCPUs (AMD EPYC, Intel Xeon).", "search over the ions' shapes, conformers and spins, with the learned potential OrbMol-v2, 4 runs (14 to 31 atoms): 116 to 325 s each on 4 vCPUs (AMD EPYC).", "ωB97X-D3(BJ) relaxations of a cation, with its vibrations, and its single points in four functionals and with spin–orbit coupling, in PySCF, 2 runs (30 to 31 atoms): 2,301 to 2,777 s each on 16 vCPUs (AMD EPYC, Intel Xeon).", "ωB97X-D3(BJ) relaxations of an anion, with its vibrations, and its single points in four functionals and with spin–orbit coupling, in PySCF, 2 runs (30 to 31 atoms): 3,347 to 4,508 s each on 16 vCPUs (AMD EPYC).", "search over shapes, conformers and spins, with the learned potential OrbMol-v2, 2 runs (14 to 17 atoms): 24 to 76 s each on 4 vCPUs (AMD EPYC).", "ωB97X-D3(BJ) relaxations of a neutral species, with its vibrations, and its single points in four functionals and with spin–orbit coupling, and its ions at that structure, its Hartree–Fock orbitals and its dipole in small fields, in PySCF (17 atoms): 1,838 s on 8 vCPUs (Intel Xeon).", "ωB97X-D3(BJ) relaxations of a cation, with its vibrations, and its single points in four functionals and with spin–orbit coupling, in PySCF (17 atoms): 1,065 s on 8 vCPUs (AMD EPYC).", "ωB97X-D3(BJ) relaxations of an anion, with its vibrations, and its single points in four functionals and with spin–orbit coupling, in PySCF (17 atoms): 1,476 s on 8 vCPUs (AMD EPYC).", "ωB97X-D3(BJ) relaxations of a neutral species, with its vibrations, and its single points in four functionals and with spin–orbit coupling, and its ions at that structure, its Hartree–Fock orbitals and its dipole in small fields, in PySCF, 2 runs (1 to 14 atoms): 6 to 732 s each on 4 vCPUs (AMD EPYC).", "ωB97X-D3(BJ) relaxations of a cation, with its vibrations, and its single points in four functionals and with spin–orbit coupling, in PySCF, 2 runs (1 to 14 atoms): 4 to 588 s each on 4 vCPUs (AMD EPYC).", "ωB97X-D3(BJ) relaxations of an anion, with its vibrations, and its single points in four functionals and with spin–orbit coupling, in PySCF, 2 runs (1 to 14 atoms): 4 to 656 s each on 4 vCPUs (AMD EPYC)."]}